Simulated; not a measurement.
{"formula": "YTaO4", "space_group": "P2/c", "property": "orbital make-up of the electronic states", "method": {"name": "r²SCAN, with Löwdin's projections of the states", "program": "our DFT code", "known_error": "In our tests on 61 crystals, our DFT code and VASP agreed within 0.05 eV on a centre and 1 point on a share nine times in ten, but another choice of orbitals often changes a share by 10 to 60% of itself, and typically moves a centre by 0.1 eV, or by 0.3 for an early metal's d and 0.7 for a metal's p."}, "notes": ["Our DFT code projects the states on free atoms' orbitals, made orthogonal by Löwdin's method, and our own script averages over energy, so counts and shares are approximate.", "A shell's centre is the mean energy of the middle 80% of its filled states, over all its element's atoms, and its marks are the means around their 10% and 90% points. Its count includes its share of the bonds, so a formally empty shell has one too.", "What a shell has below the lowest energy that is counted, as in the 2s bands of N, O and F, is left out, so its count can be short.", "Energies are from the valence-band top, and states are counted down to −12 eV. A shell may have gaps between its marks, so its centre is a mean and needn't be a level. Weight in a distant band can pull a mark far out, and the centre too.", "The shares of the highest filled and the lowest empty state are means over any states that are degenerate with them. Those within 0.3 eV can differ, since a flatter band nearby can outweigh that state.", "The rest of the states lies in shells that aren't named, such as most elements' outer s, or in no orbital, as between the atoms. Most metals' empty p shells aren't projected on, so their neighbours' counts and shares take in part of that weight.", "The d shell of Y is wide enough to take in part of the neighbours' states, so its weight in the filled states can be too high.", "These states are calculated without spin–orbit coupling, which would split Ta 5d.", "The remaining notes are on the crystal's structure and ground state.", "In a wide-gap oxide of Ti, V, Nb, Ta, Mo or W, the gap in r²SCAN is typically 0 to 15% below the measured edge of absorption, by our tests."], "values": {"filled_shells": {"Y 4d": {"electrons_per_atom": 1.1, "centre_eV": -2.77, "lower_mark_eV": -4.4, "upper_mark_eV": -0.9}, "Ta 5d": {"electrons_per_atom": 2.3, "centre_eV": -3.48, "lower_mark_eV": -4.5, "upper_mark_eV": -1.6}, "O 2p": {"electrons_per_atom": 4.9, "centre_eV": -2.13, "lower_mark_eV": -4.2, "upper_mark_eV": -0.5}}, "shares_within_0.3_eV_of_the_valence_band_top_percent": {"O 2p": 95, "Y 4d": 1, "Ta 5d": 1, "the rest": 2}, "shares_within_0.3_eV_of_the_conduction_band_bottom_percent": {"Ta 5d": 72, "O 2p": 12, "Y 4d": 12, "the rest": 4}, "shares_of_the_highest_filled_state_percent": {"O 2p": 97, "Y 4d": 1, "the rest": 2}, "shares_of_the_lowest_empty_state_percent": {"Ta 5d": 71, "Y 4d": 17, "O 2p": 9, "the rest": 3}}, "structure": {"cell": {"a": 5.115, "b": 5.459, "c": 5.305, "beta": 96.47}, "sites": [["Y", "2e", 0, 0.2339, 0.25], ["Ta", "2f", 0.5, 0.6947, 0.25], ["O", "4g", 0.2513, 0.0841, 0.5994], ["O", "4g", 0.2683, 0.4367, 0.9925]], "relaxed_in": "r²SCAN", "starting_structure": "a measured one from the Crystallography Open Database"}, "ground_state": {"method": "r²SCAN", "program": "our DFT code", "energy_above_hull_meV_per_atom": 0, "magnetic_order": "none"}, "run_times": {"this_property": ["Our DFT code, r²SCAN single point with density of states (12 atoms, 5×5×5 k-mesh, 1,210-point k-mesh for the density of states): 21 s on 16 vCPUs (Intel Xeon)."]}}